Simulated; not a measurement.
{"formula": "CaCuPu2O8", "space_group": "Cmmm", "property": "magnetic ground state among collinear orders", "method": {"name": "r²SCAN+U (U = 1 eV on Pu)", "program": "dft", "known_error": "Our tests don't give its error for the magnetic order of a compound of Np or Pu, and it can choose the wrong order, or give one to a crystal that really has none."}, "notes": ["The moments are spins alone, and a site's is that within a sphere whose radius is about 0.4 of its atom's shortest bond.", "A label such as O1 counts that element's sites, in the structure's order.", "The values with spin–orbit coupling rest on a further run, with no atom moved and the spins started along c. All the others leave it out. A small change in an actinide's spin doesn't show that the coupling matters little.", "The moments on plutonium are the spins alone, without the orbital moment, which opposes the spin and is usually as large or larger. The real moments on plutonium, and their order, may be quite different, or they may vanish."], "caution": "Some of these results are doubtful; see the notes after them.", "structure": {"cell": {"a": 6.659, "b": 6.785, "c": 6.989}, "sites": [["Ca", "2a", 0, 0, 0], ["Cu", "2d", 0, 0, 0.5], ["Pu", "4l", 0, 0.5, 0.2553], ["O", "4i", 0, 0.3203, 0], ["O", "4j", 0, 0.2914, 0.5], ["O", "8o", 0.2176, 0, 0.264]], "relaxed_in": "r²SCAN+U (U = 1 eV on Pu)", "starting_structure": "a calculated one from the Alexandria database"}, "values": {"magnetic_order": "antiferromagnetic", "kind_of_order_is_decided_in_this_method": true, "net_moment_μB_per_formula_unit": 0.0, "site_moments_μB": {"Cu": [0.63, -0.63], "Pu": [1.93, -1.93], "O1": [0.07, -0.07], "O2": [0.15, -0.15], "O3": [0.11, -0.11]}, "with_spin_orbit": {"sizes_of_spin_moments_μB": {"Cu": 0.63, "Pu": 1.76}}, "without_it_on_the_same_k_points": {"sizes_of_spin_moments_μB": {"Cu": 0.63, "Pu": 1.93}}, "list_of_orders": [{"order": "the ground state's order (spins opposed in none of the Pu–Pu pairs at 3.42 Å, none at 3.57 Å, none of the Cu–Pu pairs at 3.74 Å, all at 3.80 Å and all of the Cu–Cu pairs at 4.71 Å)", "energy_meV_per_magnetic_atom": -6.4}, {"order": "spins opposed in none of the Pu–Pu pairs at 3.42 Å, none at 3.57 Å, half of the Cu–Pu pairs at 3.74 Å, half at 3.80 Å and none of the Cu–Cu pairs at 4.71 Å", "energy_meV_per_magnetic_atom": -3.2}, {"order": "spins opposed in none of the Pu–Pu pairs at 3.42 Å, none at 3.57 Å, half of the Cu–Pu pairs at 3.74 Å, half at 3.80 Å and all of the Cu–Cu pairs at 4.71 Å", "energy_meV_per_magnetic_atom": -1.2}, {"order": "Cu opposed to Pu (spins opposed in none of the Pu–Pu pairs at 3.42 Å, none at 3.57 Å, all of the Cu–Pu pairs at 3.74 Å, all at 3.80 Å and none of the Cu–Cu pairs at 4.71 Å)", "energy_meV_per_magnetic_atom": 0}, {"order": "spins opposed in all of the Pu–Pu pairs at 3.42 Å, none at 3.57 Å, half of the Cu–Pu pairs at 3.74 Å, half at 3.80 Å and none of the Cu–Cu pairs at 4.71 Å", "energy_meV_per_magnetic_atom": 11.3}]}, "ground_state": {"method": "r²SCAN+U", "program": "dft", "energy_above_hull_meV_per_atom": 176}, "notes_on_the_results": {"notes": ["By their coarse meshes of k-points, the list's energies can be several meV off.", "Spins are parallel out to 3.74 Å, and opposed in all of the Cu–Pu pairs at 3.80 Å and in all of the Cu–Cu pairs at 4.75 Å. The spins form alternating (010) layers, 3.4 Å apart.", "This is the lowest state found from 18 collinear starts. The list's distances and energies, per Cu or Pu atom, are from rougher runs with fewer k-points, on the structure relaxed from parallel spins. With the two compared states relaxed and with the full k-points, this state lies 7.0 meV per Cu or Pu atom below the state that parallel spins led to. Some spins of a parallel start turned over by themselves, so there is no relaxed parallel state to compare with. The list leaves out further states, from +5.1 up.", "An order of the f orbitals strains the crystal by up to 1.0% and shifts atoms by up to 0.09 Å, which is averaged out in the structure that is given.", "The electrons with a U may settle in several states, and this is the lowest that a search found in this cell. The orbitals with a U have less symmetry than the starting structure, and the atoms were free to follow.", "The crystal has moments on Cu, which has no U, and in our tests on such compounds the gap in r²SCAN+U was typically a third of HSE06's."]}}